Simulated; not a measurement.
{"formula": "LaAgZn3", "space_group": "Cmcm", "property": "optical response and colour of a metal", "method": {"name": "r²SCAN", "program": "dft", "known_error": "In our tests on 21 metals, its reflectance near 633 nm missed the measured one by 4 percentage points in the median, but by 19 to 28 in copper, TiN and AuAl₂, and in an earlier test by 38 in VN."}, "notes": ["The spectrum is that of independent particles, without local fields or spin–orbit coupling. The free electrons' damping isn't calculated, but taken as 0.1 eV. The transitions between bands are smeared by 0.1 eV, and their lifetimes, which would smooth peaks and dips, are left out.", "A reflectance is a flat surface's at normal incidence, and the colour is that of its mirror reflection in daylight. They and ε are means over polarisations. The film is free-standing and has that mean ε, and the sunlight is AM1.5G. The sphere is far smaller than the wavelength, and a value for a range is a mean over photon energy. The dip is the lowest clear local minimum from 390 to 750 nm, and its place is only rough.", "r²SCAN puts the filled d bands of Ag too high, so any transitions from them begin too low, in a true metal by some tenths of an eV. r²SCAN misplaces the f levels of La, so the transitions from or to them are unreliable.", "The lowest plasmon is taken as the first energy at which ε₁ rises through zero with an ε₂ under 2, or under 5 if that zero is sharp. The strongest peak of energy loss can lie far higher. Over 8 eV ε₁ often grazes zero, so the plasmon can be many eV wide, and another zero could have counted. Its energy hasn't been tested against measurement."], "structure": {"cell": {"a": 6.491, "b": 10.483, "c": 5.925}, "sites": [["La", "4c", 0, 0.229, 0.25], ["Ag", "4c", 0, 0.8998, 0.25], ["Zn", "4c", 0, 0.6516, 0.25], ["Zn", "8e", 0.2972, 0, 0]], "relaxed_in": "r²SCAN", "starting_structure": "a calculated one from the Alexandria database"}, "values": {"unscreened_plasma_energy_of_free_electrons_eV": 4.02, "least_unscreened_plasma_energy_over_polarisations_eV": 3.39, "polarisation_of_plasmon_and_onset": "along c", "lowest_plasmon_eV": 11.68, "interband_onset_eV": null, "reflectance_percent": {"450 nm": 56, "550 nm": 61, "633 nm": 58, "650 nm": 60}, "permittivity_at_633_nm": {"ε1": -6.2, "ε2": 14}, "dip_in_reflectance": {"wavelength_nm": 400, "reflectance_percent": 38}, "interband_ε2": {"0.5 eV": 88, "0.75 eV": 57, "1 eV": 43, "1.25 eV": 32, "1.5 eV": 19, "2 eV": 15, "3 eV": 6.6, "5 eV": 7.2}, "plasmonic_quality_−ε1/ε2_at_633_nm": 0.43, "colour_CIELAB": {"L*": 82, "a*": -4, "b*": 5, "C*": 6}, "sunlight_absorbed_by_an_opaque_piece_percent": 34, "daylight_through_a_10_nm_film_percent": 30, "width_of_hyperbolic_range_eV": 0.0, "absorption_of_a_small_sphere_in_water_um2_per_um3": {"400 to 700 nm": 26, "700 to 1350 nm": 4.6}, "mean_interband_ε2_from_800_to_2500_nm": 44}, "ground_state": {"method": "r²SCAN", "program": "dft", "energy_above_hull_meV_per_atom": 24, "magnetic_order": "none"}, "notes_on_the_results": {"notes": ["The free electrons' plasma energy is 4.02 eV (4.0 along a, 3.4 along b and 4.6 along c). The plasmon is given for light polarised along c, where the crystal conducts best. With the transitions between bands, the lowest plasmon lies at 11.68 eV, where that polarisation's ε₁ rises through zero and ε₂, with the free electrons' part, is 0.79.", "Up to 8 eV, the mean ε₂ of the transitions between bands has a local peak of 8.6 at 3.4 eV. For light polarised along c, the ε₂ of the transitions between bands is already over 1 at 0.3 eV, the lowest energy that is looked at, so no onset is given. A clear window, in which it stays under 1 just above the plasmon, is looked for only where the plasmon lies under 5 eV.", "At 633 nm, depending on the polarisation, it reflects 60% along a, 54% along b and 61% along c, a contrast of 6 points by the unrounded values.", "Between 0.5 and 5 eV, a small sphere of it in water absorbs with its most prominent peak at 2.88 eV, where its cross-section for each volume is 49 μm² per μm³ and ε is −2.9 + 5.2i for the polarisation that absorbs most. By 5 eV that cross-section has risen further, to 74. The sphere's plasmon needs ε₁ near −3.5 and a small ε₂.", "From 3.12 eV to 4.08 eV, ε₁ is negative for one polarisation and positive for another. But to count as hyperbolic it has to be larger in size than ε₂ in both, and no such range is 0.05 eV wide. Within that stretch it comes nearest at 3.24 eV, where ε is 0.47 + 7.0i along a, 1.2 + 8.3i along b and −2.8 + 10i along c."]}, "run_times": {"this_property": ["r²SCAN single point with independent-particle optics (10 atoms, 300 k-points, 150-point k-mesh for the optics, 151 bands, k·p interpolation between the k-points): 90 s on 4 vCPUs (AMD EPYC)."]}}